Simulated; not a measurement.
{"formula": "YScRhCu", "space_group": "F-43m", "property": "optical response and colour of a metal", "method": {"name": "r²SCAN", "program": "dft", "known_error": "In our tests on 21 metals, its reflectance near 633 nm missed the measured one by 4 percentage points in the median, but by 19 to 28 in copper, TiN and AuAl₂, and in an earlier test by 38 in VN."}, "notes": ["The spectrum is that of independent particles, without local fields or spin–orbit coupling. The free electrons' damping isn't calculated, but taken as 0.1 eV. The transitions between bands are smeared by 0.1 eV, and their lifetimes, which would smooth peaks and dips, are left out.", "A reflectance is a flat surface's at normal incidence, and the colour is that of its mirror reflection in daylight. They and ε are means over polarisations. The film is free-standing and has that mean ε, and the sunlight is AM1.5G. The sphere is far smaller than the wavelength, and a value for a range is a mean over photon energy. The dip is the lowest clear local minimum from 390 to 750 nm, and its place is only rough.", "r²SCAN puts the filled d bands of Cu too high, so any transitions from them begin too low, in a true metal by some tenths of an eV.", "The lowest plasmon is taken as the first energy at which ε₁ rises through zero with an ε₂ under 2, or under 5 if that zero is sharp. The strongest peak of energy loss can lie far higher. Over 8 eV ε₁ often grazes zero, so the plasmon can be many eV wide, and another zero could have counted. Its energy hasn't been tested against measurement."], "structure": {"cell": {"a": 6.676}, "sites": [["Y", "4a", 0, 0, 0], ["Sc", "4b", 0.5, 0.5, 0.5], ["Rh", "4c", 0.25, 0.25, 0.25], ["Cu", "4d", 0.75, 0.75, 0.75]], "relaxed_in": "r²SCAN", "starting_structure": "a calculated one from the Alexandria database"}, "values": {"unscreened_plasma_energy_of_free_electrons_eV": 5.51, "lowest_plasmon_eV": 12.18, "interband_onset_eV": null, "reflectance_percent": {"450 nm": 36, "550 nm": 43, "633 nm": 44, "650 nm": 45}, "permittivity_at_633_nm": {"ε1": -1.2, "ε2": 9.7}, "dip_in_reflectance": {"wavelength_nm": 420, "reflectance_percent": 34}, "interband_ε2": {"0.5 eV": 86, "0.75 eV": 29, "1 eV": 16, "1.25 eV": 12, "1.5 eV": 9.0, "2 eV": 9.5, "3 eV": 8.4, "5 eV": 10}, "plasmonic_quality_−ε1/ε2_at_633_nm": 0.12, "colour_CIELAB": {"L*": 71, "a*": -1, "b*": 8, "C*": 8}, "sunlight_absorbed_by_an_opaque_piece_percent": 40, "daylight_through_a_10_nm_film_percent": 41, "absorption_of_a_small_sphere_in_water_um2_per_um3": {"400 to 700 nm": 24, "700 to 1350 nm": 8.5}, "mean_interband_ε2_from_800_to_2500_nm": 23}, "ground_state": {"method": "r²SCAN", "program": "dft", "energy_above_hull_meV_per_atom": 89, "magnetic_order": "none"}, "notes_on_the_results": {"notes": ["The mean ε₁ first rises through zero at 2.52 eV, but with an ε₂ of 9.0 that is too damped to count as a plasmon. The lowest zero that is sharp, or has little loss, is the plasmon at 12.18 eV.", "Up to 8 eV, the mean ε₂ of the transitions between bands has local peaks of 9.8 at 2.2 eV, 15 at 4.5 eV and 9.1 at 6.3 eV. It is already over 1 at 0.3 eV, the lowest energy that is looked at, so no onset is given. A clear window, in which it stays under 1 just above the plasmon, is looked for only where the plasmon lies under 5 eV.", "The absorption of a small sphere of it in water has no strong, clear peak between 0.5 and 5 eV, but rises to 52 μm² per μm³ by 5 eV. The sphere's plasmon needs ε₁ near −3.5 and a small ε₂."]}, "run_times": {"this_property": ["r²SCAN single point with independent-particle optics (4 atoms, 9×9×9 k-mesh, 68 bands, k·p interpolation between the k-points): 40 s on 4 vCPUs (Intel Xeon)."]}}